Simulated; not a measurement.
{"fragment": "CH3CH2C(O)CHCHCHCHCH", "formula": "C8H10O", "face": "Mo(110)", "about": "Part of a network of reactions for the thermal atomic layer deposition of Mo on itself. The slab was cut from the crystal at rev-vdW-DF2's lattice (a = 3.149 Å), and is 6.7 Å thick, with its lowest 50% of atoms held. In rev-vdW-DF2's tests of this slab with Cl, CO and an adatom, a finer k-mesh than the energies' moved an energy of adsorption by up to 0.03 eV (1.5%), a wider cell (where the site was the same) by 0.02 eV (0.8%), and more held layers by 0.02 eV (0.9%), where the percentages are of those energies' mean size. ", "method": "Plane-wave PAW DFT. rev-vdW-DF2 made the structures and vibrations, from starts that learned potentials proposed, and r²SCAN+rVV10, optB88-vdW and RPBE are single points on those structures. optB88-vdW is close kin to rev-vdW-DF2, so their agreement shows little, and RPBE has no dispersion, so it binds large fragments too weakly. A star marks what is adsorbed. Each fragment is alone in its cell on a clean face, where a film that grows is crowded and rough. Energies are electronic, with no zero-point energy unless they say so. The slab is Mo64, with its lowest 32 atoms held, in a cell of 1.12 nm² by 25 Å, with a dipole correction. Its k-mesh is 2×2 shifted for structures and 3×3 for energies, which are extrapolated from a Gaussian smearing of 0.2 eV. Each energy had a search for lower electronic states. rev-vdW-DF2's also tested for a magnet, and the other methods have spin only where it found one. Free molecules and solids were relaxed in rev-vdW-DF2 too, in cells and meshes of their own, and each method has one cutoff for them and the slab. Atoms count as bonded within 1.22 times the sum of their covalent radii plus 0.1 Å, and hollows of different stacking aren't told apart. Wavenumbers are with the slab held still, so by the reduced mass the stretch of a bond to one of its atoms is too low, by up to about half where that atom is much the lighter.", "search": "The learned potential PET-MAD relaxed 112 starts, which were made by docking it at random sites. It then tried 96 changes to the lowest. Another learned potential relaxed 144 more starts. DFT relaxed 5 of the proposed structures.", "known_errors": ["Against 9 binding energies of H, O and small molecules on Ru, Rh and Ir, derived from measurements, the mean absolute error was 0.33 eV (29% of the mean size) in rev-vdW-DF2, 0.49 (43%) in r²SCAN+rVV10, 0.33 (29%) in optB88-vdW and 0.29 (25%) in RPBE. In rev-vdW-DF2, all of them were too strong. RPBE's error is mostly that of NH₃ and two alkanes, which it binds too weakly or not at all. In rev-vdW-DF2, 7 differences between them of over 0.2 eV (0.61 on average) were 25% off, and 100% had the right sign. So rev-vdW-DF2 missed our pass mark (0.2 eV and 25%, with differences under 50% off and 85% right in sign). Trends between faces are barely tested. No measured case had a halogen, a precursor or a large ligand, or was on Mo or a compound.", "A random 75 early fragments were searched again, about three times as hard and from another seed. In rev-vdW-DF2 that found a state over 0.1 eV lower (3% of a mean formation energy) in 6 of them, by at most 0.8 eV. The larger ones among them had had about 50 to 65 starts on PET-MAD, where later ones have 112."], "first_starts_that_became_something_else_on_PET-MAD": {"CH3CH2C(O)CHCHCHCCH* + H*": 2, "cyclo[CH(C(CH2CH3)(O))CHCHCHCH]*": 1, "cyclo[C(CH2CH3)(O)CHCHCHCHCH]*": 1}, "formation_energy_eV": {"reaction": "8 CH4(g) + H2O(g) → CH3CH2C(O)CHCHCHCHCH* + 12 H2(g)", "rev-vdW-DF2": 4.37, "r²SCAN+rVV10": 5.03, "optB88-vdW": 4.47, "RPBE": 7.66, "range": "3.29 eV, 61% of their mean size (0.66 eV without RPBE)", "signs": "agree"}, "in_rev-vdW-DF2": {"bonded": "C to 3 Mo (×2); C to 1 Mo (×3); H to 1 Mo (×2); C to 2 Mo; O to 2 Mo", "bonds_to_the_slab_Å": {"C1–Mo(s)": [2.17, 2.3, 2.35], "C3–Mo(s)": [2.22], "C5–Mo(s)": [2.38, 2.43, 2.67], "H6–Mo(s)": [2.02], "C7–Mo(s)": [2.25], "C9–Mo(s)": [2.34, 2.42], "H10–Mo(s)": [2.07], "C11–Mo(s)": [2.27], "O12–Mo(s)": [2.13, 2.2]}, "own_bonds_Å": {"C1–C3": 1.45, "C3–C5": 1.45, "C5–H6": 1.16, "C5–C7": 1.47, "C7–C9": 1.45, "C9–H10": 1.15, "C9–C11": 1.47, "C11–O12": 1.38, "C11–C13": 1.51, "C13–C16": 1.54}, "bader_charge_e": -2.1, "bader_charges_e": {"C1": -0.62, "C3": -0.15, "C5": -0.28, "C7": -0.17, "C9": -0.29, "C11": 0.37, "O12": -1.11, "C13": 0.07, "C16": 0.03}, "work_function_eV": {"clean": 4.84, "with_it": 4.14}, "d_band_centre_of_the_bonded_atoms_when_clean_eV": -0.21, "largest_move_of_a_slab_atom_Å": 0.14, "wavenumbers_cm-1": "60 70 124 179 191 203 226 268 300 339 353 388 408 430 440 485 498 532 573 592 684 703 761 769 775 941 958 966 996 1002 1036 1074 1085 1130 1139 1161 1189 1207 1247 1275 1292 1326 1354 1367 1421 1444 1453 2332 2417 2633 2940 2946 2978 3012 3018 3018 3046", "poses_and_their_eV_above_it_on_the_structures_mesh": [["C to 3 Mo (×2); C to 1 Mo (×3); H to 1 Mo (×2); C to 2 Mo; O to 2 Mo", 0.0], ["C to 3 Mo; C to 2 Mo (×5); H to 1 Mo; O to 2 Mo", 0.0], ["C to 3 Mo (×2); C to 1 Mo (×3); H to 1 Mo (×2); C to 2 Mo; O to 2 Mo", 0.02], ["C to 3 Mo; H to 1 Mo; C to 1 Mo (×3); C to 2 Mo (×2); O to 3 Mo", 0.34], ["C to 3 Mo; C to 2 Mo (×4); H to 1 Mo; C to 1 Mo; O to 2 Mo", 0.38]], "structure_Å": "C1 0.00 0.00 1.60; H2 0.78 -0.68 2.07; C3 0.07 1.30 2.23; H4 0.85 1.54 2.95; C5 -0.93 2.30 1.89; H6 -2.01 1.90 1.97; C7 -0.80 3.72 2.26; H8 0.00 4.00 2.96; C9 -1.85 4.65 1.92; H10 -2.93 4.25 2.03; C11 -1.71 6.08 2.18; O12 -2.74 6.88 1.74; C13 -0.98 6.63 3.38; H14 0.01 6.15 3.45; H15 -0.80 7.70 3.22; C16 -1.78 6.39 4.67; H17 -1.24 6.80 5.54; H18 -1.94 5.32 4.85; H19 -2.76 6.88 4.62; Mo(s) -1.32 -0.86 0.11; Mo(s) 1.47 -0.87 -0.01; Mo(s) 0.45 1.66 0.07; Mo(s) -2.33 1.72 -0.01; Mo(s) -0.46 4.21 0.09; Mo(s) -3.24 4.25 -0.02; Mo(s) -1.30 6.82 0.08; Mo(s) -4.12 6.87 0.12"}, "run_times": ["a search for a fragment's poses with the learned potential PET-MAD (83 atoms): 693 s on 16 vCPUs (AMD EPYC).", "relaxations with a learned potential, and not DFT (83 atoms): 30 s on one shared H100.", "rev-vdW-DF2 relaxation of a slab, 6 runs (64 to 83 atoms): 29 to 197 s each on 16 vCPUs (AMD EPYC).", "rev-vdW-DF2 single point on a slab, with a search for lower electronic states, 4 runs (64 to 83 atoms): 20 to 514 s each on 16 vCPUs (AMD EPYC).", "r²SCAN+rVV10 single point on a slab, with a search for lower electronic states, 2 runs (64 to 83 atoms): 166 to 212 s each on 16 vCPUs (AMD EPYC).", "optB88-vdW single point on a slab, with a search for lower electronic states, 2 runs (64 to 83 atoms): 41 to 69 s each on 16 vCPUs (AMD EPYC).", "RPBE single point on a slab, with a search for lower electronic states, 2 runs (64 to 83 atoms): 45 to 53 s each on 16 vCPUs (AMD EPYC).", "rev-vdW-DF2 force constants of an adsorbate by finite differences in the DFT code, 4 runs (83 atoms): 390 to 742 s each on 16 vCPUs (AMD EPYC)."]}